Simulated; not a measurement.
{"formula": "Hf5TaRu4", "space_group": "P4/mmm", "property": "plasma frequency and Fermi velocity", "method": {"name": "r²SCAN", "program": "The DFT code and BoltzTraP2 26.3.1", "known_error": "In our tests on 28 metals, its plasma frequencies missed the measured ones by 13% in the median and were mostly too high, most of all in the magnets Fe and FeSn, at 1.7 and 2.6 times the measured."}, "notes": ["BoltzTraP2 interpolated the bands from 304 irreducible k-points. The sums over the Fermi surface are at 300 K, without spin–orbit coupling. The plasma frequency is Drude's, unscreened. All electrons are taken to have one mean free path λ, which isn't calculated. Correlations that make electrons heavier are left out."], "values": {"plasma_frequency_eV": 4.01, "rms_fermi_velocity_1e5_m_per_s": 5.08, "resistivity_times_mean_free_path_1e-16_ohm_m2": 16.6, "lowest_plasma_frequency_eV": 2.61, "highest_plasma_frequency_eV": 4.55, "resistivity_times_mean_free_path_along_best_axis_1e-16_ohm_m2": 12.8, "resistivity_times_mean_free_path_along_worst_axis_1e-16_ohm_m2": 40.9}, "structure": {"cell": {"a": 3.229, "c": 16.746}, "sites": [["Hf", "1a", 0, 0, 0], ["Hf", "2g", 0, 0, 0.1936], ["Hf", "2g", 0, 0, 0.3863], ["Ta", "1d", 0.5, 0.5, 0.5], ["Ru", "2h", 0.5, 0.5, 0.0963], ["Ru", "2h", 0.5, 0.5, 0.2886]], "relaxed_in": "r²SCAN", "starting_structure": "a calculated one from the Alexandria database"}, "ground_state": {"method": "r²SCAN", "program": "dft", "energy_above_hull_meV_per_atom": 29, "magnetic_order": "none"}, "notes_on_the_results": {"notes": ["The plasma frequency is 4.55 eV in the ab plane and 2.61 along c, with a root mean square of 4.01. On their own k-mesh, these sums have 0.42 states per eV and atom at the Fermi level.", "The resistivity times λ is 12.8 × 10⁻¹⁶ Ω m² in the ab plane and 40.9 along c, with a harmonic mean of 16.6."]}, "run_times": {"this_property": ["r²SCAN single point with band energies (10 atoms, 288 k-points, bands at 56 k-points): 29 s on 4 vCPUs (Intel Xeon).", "r²SCAN single point with band energies, 4 runs (10 atoms, 288 k-points): from 14 s (bands at 132 k-points) to 33 s (bands at 320 k-points) on 16 vCPUs (Intel Xeon), summing to 87 s.", "BoltzTraP2, band interpolation and Boltzmann transport, 3 runs (10 atoms, 8 bands): from 4 s (56 irreducible k-points) to 6 s (304 irreducible k-points) on 4 vCPUs (AMD EPYC), summing to 14 s.", "Together these used 26 vCPU-minutes."]}}